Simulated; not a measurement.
{"formula": "WAl5", "space_group": "P6_322", "property": "Raman spectrum", "method": {"name": "harmonic modes at Γ, from force constants by perturbation theory in r²SCAN", "program": "The DFT code, with our own scripts for the modes and their symmetries", "known_error": "In our tests on 8 metals, half of 23 measured Raman lines were met within 2.1%, but three were 13 to 15% off."}, "notes": ["The lines' areas aren't calculated.", "The k-points can move a metal's low modes far: in our tests a denser mesh raised one by half in one metal, and made a large imaginary one real in another.", "The values leave out spin–orbit coupling."], "caution": "Some of these results are doubtful; see the notes after them.", "structure": {"cell": {"a": 4.869, "c": 8.831}, "sites": [["W", "2c", "1/3", "2/3", 0.25], ["Al", "2b", 0, 0, 0.25], ["Al", "2d", "1/3", "2/3", 0.75], ["Al", "6g", 0.6629, 0, 0]], "relaxed_in": "r²SCAN", "starting_structure": "a calculated one from the Materials Project"}, "values": {"lines_allowed_by_symmetry": 12, "strongest_line_cm-1": null, "strongest_line_percent_of_area": null, "strongest_line_efficiency_1e-9_per_cm_per_sr": null, "total_efficiency_1e-9_per_cm_per_sr": null, "lines": [{"frequency_cm-1": 119, "symmetry": "E2", "kinetic_energy_and_motion": "W 89%"}, {"frequency_cm-1": 238, "symmetry": "E1", "kinetic_energy_and_motion": "Al 98%"}, {"frequency_cm-1": 257, "symmetry": "E2", "kinetic_energy_and_motion": "Al 99%"}, {"frequency_cm-1": 270, "symmetry": "E1", "kinetic_energy_and_motion": "Al 98%"}, {"frequency_cm-1": 311, "symmetry": "A1", "kinetic_energy_and_motion": "Al 100%"}, {"frequency_cm-1": 338, "symmetry": "E1", "kinetic_energy_and_motion": "Al 98%"}, {"frequency_cm-1": 346, "symmetry": "E2", "kinetic_energy_and_motion": "Al 100%"}, {"frequency_cm-1": 369, "symmetry": "E2", "kinetic_energy_and_motion": "Al 100%"}, {"frequency_cm-1": 370, "symmetry": "E1", "kinetic_energy_and_motion": "Al 100%"}], "other_lines_cm-1": [160, 162, 223], "optical_modes_by_where_symmetry_allows_them": {"Raman": "A1 + 6E2", "infrared": "4A2", "Raman and infrared": "5E1", "neither Raman nor infrared": "4B1 + 2B2"}}, "ground_state": {"method": "r²SCAN", "program": "dft", "energy_above_hull_meV_per_atom": 0, "magnetic_order": "none"}, "notes_on_the_results": {"notes": ["Of the 12 lines, 9 are described in full.", "In r²SCAN the crystal has no gap, so any laser would be in resonance.", "A separate calculation of its harmonic spectrum, by frozen waves, found no imaginary mode at its own wavevectors."]}, "run_times": {"this_property": ["r²SCAN DFPT Γ-point phonons with their ground state (12 atoms, 600 k-points): 5.9 min on 16 vCPUs (Intel Xeon)."]}}